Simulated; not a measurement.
{"formula": "V7Sb3O24", "space_group": "P1", "property": "Mössbauer parameters", "of": {"nucleus": "121Sb"}, "method": {"name": "r²SCAN", "program": "dft", "known_error": "In our tests its isomer shifts missed 16 measured ones by 0.5 mm/s on average, and its quadrupole couplings missed 83 measured ones of various elements, three of them Sb's, by 10% in the median."}, "notes": ["The parameters are for atoms at rest. Velocities are for the γ ray of 37.13 keV. They are calculated without the U, on the structure and in the magnetic order that r²SCAN+U gave. The coupling is eQVzz, for the ground level's tabulated quadrupole moment Q of −543 mb (Stone, IAEA, INDC(NDS)-0833, 2021). A site's number counts its element's sites in the structure's order.", "The hyperfine field rests on the calculated magnetic order, leaves out its orbital and dipolar parts, and isn't given as a value. At Sb in Pd₂MnSb it was 15% too large (Phys. Rev. C 13, OSTI 7362589).", "The isomer shift is against InSb, from the density at the nucleus by a straight line that is fitted to the measured shifts of 16 sites. In our tests that line put InSb itself at +0.47 mm/s, and not at zero. How well it ranks similar crystals hasn't been tested.", "Spin–orbit coupling is left out, which can move the gradients at and beside Sb. In our tests it moved some heavy elements' by next to nothing, and Bi's in Bi₂Se₃ by over half.", "The gradients are those of the magnetic state, whose order, uneven filling of the orbitals or slight distortion can give a site a gradient or an asymmetry that the structure's symmetry forbids.", "The remaining notes are on the crystal's structure and ground state.", "In our tests on oxides, the gap in r²SCAN with a U missed measured ones by 0.5 eV on average, and was about as often too wide as too narrow.", "r²SCAN+U can choose the wrong magnetic order, or give one to a crystal that really has none.", "With a U, an order of the d orbitals can distort a crystal far more than it really does."], "caution": "The crystal's structure or ground state is in some doubt; see the notes after the results.", "structure": {"cell": {"a": 8.894, "b": 8.896, "c": 9.32, "alpha": 61.58, "beta": 90, "gamma": 60.03}, "sites": [["V", "1a", 0, 0, 0], ["V", "1a", 0.0648, 0.4327, 0.4952], ["V", "1a", 0.2759, 0.4327, 0.0006], ["V", "1a", 0.5012, 0.7108, 0.4987], ["V", "1a", 0.5666, 0.7093, 0.0001], ["V", "1a", 0.7797, 0.9967, 0.4966], ["V", "1a", 0.8892, 0.4972, 0.823], ["Sb", "1a", 0.1735, 0.9327, 0.6699], ["Sb", "1a", 0.3852, 0.5041, 0.3125], ["Sb", "1a", 0.6765, 0.9245, 0.1826], ["O", "1a", 0.0234, 0.4229, 0.6701], ["O", "1a", 0.0377, 0.0123, 0.8153], ["O", "1a", 0.1171, 0.3966, 0.9686], ["O", "1a", 0.1344, 0.202, 0.5176], ["O", "1a", 0.2035, 0.8094, 0.1673], ["O", "1a", 0.2305, 0.6518, 0.8162], ["O", "1a", 0.2317, 0.4831, 0.4609], ["O", "1a", 0.2566, 0.4726, 0.1667], ["O", "1a", 0.2922, 0.8471, 0.521], ["O", "1a", 0.3975, 0.8481, 0.8112], ["O", "1a", 0.4908, 0.2252, 0.0446], ["O", "1a", 0.5147, 0.537, 0.4542], ["O", "1a", 0.5254, 0.8918, 0.3347], ["O", "1a", 0.5397, 0.5273, 0.1625], ["O", "1a", 0.5545, 0.8831, 0.0446], ["O", "1a", 0.5628, 0.201, 0.4546], ["O", "1a", 0.6659, 0.5812, 0.6777], ["O", "1a", 0.763, 0.5806, 0.9742], ["O", "1a", 0.7952, 0.9648, 0.3269], ["O", "1a", 0.8259, 0.7811, 0.6721], ["O", "1a", 0.8317, 0.9541, 0.0368], ["O", "1a", 0.8646, 0.6237, 0.3246], ["O", "1a", 0.9338, 0.2245, 0.9723], ["O", "1a", 0.9401, 0.0419, 0.5242]], "relaxed_in": "r²SCAN+U (U = 1 eV on V)", "starting_structure": "a guess, made by putting other elements into another crystal's structure, and relaxing or resizing it with learned potentials"}, "values": {"sites": {"Sb1": {"isomer_shift_mm_per_s": 9.21, "quadrupole_coupling_mm_per_s": 0.17, "Vzz_1e21_V_per_m2": -0.38, "asymmetry": 0.79, "Vzz_axis": "towards a neighbouring O", "contact_hyperfine_field_T": null}, "Sb2": {"isomer_shift_mm_per_s": 8.92, "quadrupole_coupling_mm_per_s": 0.82, "Vzz_1e21_V_per_m2": -1.87, "asymmetry": 0.43, "Vzz_axis": "towards a neighbouring O", "contact_hyperfine_field_T": null}, "Sb3": {"isomer_shift_mm_per_s": 9.02, "quadrupole_coupling_mm_per_s": 0.43, "Vzz_1e21_V_per_m2": -0.99, "asymmetry": 0.71, "Vzz_axis": "towards a neighbouring O", "contact_hyperfine_field_T": null}}, "mean_isomer_shift_mm_per_s": 9.05}, "ground_state": {"method": "r²SCAN+U", "program": "dft", "energy_above_hull_meV_per_atom": 0, "magnetic_order": "ferromagnetic", "kind_of_order_is_decided_in_this_method": false}, "notes_on_the_results": {"notes": ["At Sb1 the calculation gives a contact hyperfine field of +18.0 T, counted as positive along the crystal's net spin moment.", "At Sb2 the calculation gives a contact hyperfine field of +5.2 T, counted as positive along the crystal's net spin moment.", "At Sb3 the calculation gives a contact hyperfine field of +10.7 T, counted as positive along the crystal's net spin moment.", "By Löwdin's projections, Sb1's valence shell holds 0.93 s and 1.68 p electrons, of which the p orbital along the axis of Vzz holds 0.56 electrons, and the two across it 0.56 each on average; Sb2's valence shell holds 0.94 s and 1.70 p electrons, of which the p orbital along the axis of Vzz holds 0.57 electrons, and the two across it 0.57 each on average; Sb3's valence shell holds 0.94 s and 1.69 p electrons, of which the p orbital along the axis of Vzz holds 0.56 electrons, and the two across it 0.56 each on average. These counts move charge from anions to cations, so they compare only between sites with like neighbours, and to about 0.03 electron. In our tests an imbalance of under 0.2 electron followed the gradient poorly. In a few test crystals an s electron was worth about −19 mm/s of shift, and a p electron +1.", "The remaining notes are on the crystal's structure and ground state.", "The crystal's structure is within 0.1 Å of space group R3.", "The crystal's relaxation began in space group R3 with 34 atoms in the primitive cell, and didn't keep that symmetry.", "The magnetic order is undecided, since the lowest states are too close to rank with confidence. The spins lie 8.9 Å or more apart and hardly couple, so they would be paramagnetic at all but the lowest temperatures.", "The gap depends on the order: in r²SCAN+U and on the same k-points, another state, with opposed spins and no net moment, has a gap that is 0.06 eV wider.", "The electrons with a U may settle in several states, and this is the lowest that a search found in this cell."]}, "run_times": {"this_property": ["r²SCAN single point, 3 runs (34 atoms, spin-polarised): from 75 s (3×3×3 k-mesh) to 3.7 min (100 k-points) on 16 vCPUs (AMD EPYC), summing to 8.4 min.", "r²SCAN single point with electric field gradients (34 atoms, 100 k-points, spin-polarised): 3.5 min on 16 vCPUs (AMD EPYC).", "Together these used 3.2 vCPU-hours."]}}